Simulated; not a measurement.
{"what": "The passage of one Zn atom through graphene with a Stone–Wales defect.", "series": ["Metals through graphene with a Stone–Wales defect (the metal changes)", "Zn through openings in graphene (the opening changes)", "Zn through sheets with a Stone–Wales defect (the sheet changes)"], "method": "Plane-wave PAW DFT in our DFT code, with a smooth cutoff about 390 eV, Gaussian smearing of 0.05 eV, a dipole correction and a search for lower electronic states at each minimum and top. Structures, and every value that names no other method, are from r²SCAN+rVV10 on a shifted 2×2 k-mesh, at its own lattice constant. The values of HSE06+rVV10, rev-vdW-DF2, RPBE are single points at those structures, and not their own minima or saddles. HSE06's rVV10 has our DFT code's own fitted damping. RPBE has no dispersion. Each value under energies includes the change that r²SCAN+rVV10 gave on a shifted 4×4 k-mesh. The periodic cell is neutral, with one guest, and the sheet free-standing, with no substrate, metal film or field. Energies are static, with no zero-point or thermal terms, and with collinear spin and no spin–orbit coupling.", "search": "The learned potential PET-MAD-S 1.6 proposed the structures: it dropped the atom on up to ten spots of each face (or of one, where they're alike) and put it at 16 random places in the sheet, all within 2.5 Å of the defect's middle, and relaxed 14 ways through, of which 1 had its minima relaxed in DFT. The minima and tops given here were then relaxed in r²SCAN+rVV10, with every atom free and the cell fixed, the tops by a climbing elastic band. The atom was also dropped into the widest channel in r²SCAN+rVV10 itself. The path is the lowest over all those hops, which may be joined through copies by symmetry. Hops that looked far lower than the highest weren't climbed. No path was tried on which the atom stays behind in place of one of the sheet's, so a lower route may exist. The landings and the path were chosen on the coarser k-mesh. In choosing the deepest minimum, one more within 0.15 eV of the lowest was also compared on the finer one.", "lab_check": "The barriers are unchecked, as we found no measured one for a metal's passage through a known opening. Against related measurements, mostly on supported sheets or bulk crystals, r²SCAN+rVV10 missed two of our marks. Taking a top under the free atom's energy plus 0.3 eV as passable, it gave 4 of 5 reported outcomes (3 of them inferred with DFT's help), but not the only one that was blocked, Au at bilayer silica. For K on graphene it gave a binding 46% (0.46 eV) stronger, and a height just over 7% lower, than those on graphite, against marks of 25% and 7%. It met our marks on 6 bond lengths in graphene's holes (1.2% off on average; 4 are EXAFS fits of N-doped carbon powders) and on adatoms' sites and magnetism (5 of 6 right, but not Co's site).", "known_errors": "The search can miss a lower path or minimum. A second one, with other random starts and twice the effort, moved 5 of 58 random cases' barriers by over 0.1 eV: one down by 0.4 eV (53%), and four up by 8 to 14%. Another learned potential led DFT to a barrier over 0.1 eV lower in 2 of 27 (by 4 to 5%), and to such a deeper minimum in 1 of 28 (by 7% of its binding). Cells about twice as large moved 10 barriers by 0.05 eV on average (1.5% of their mean, but 45% of the smallest), and their binding energies by up to 7%, though the cases that depend most on the k-mesh weren't among them. In 4 cases VASP, on the same structures, differed by up to 0.02 eV in the barrier (at most 8%) and up to 0.13 eV in the binding energy (29% of that one).", "definitions": "A minimum counts if the guest has pulled none of the sheet's atoms from its place and lies within 3.3 Å of the defect's axis, or else only where no other was found. A landing is the lowest such one that an atom dropped from that side relaxed into, which can lie within the sheet, or at which the proposed paths stopped at over 0.5 Å from the middle on that side, if the way from there has the same top. A barrier is the path's top over that landing, so it leaves out the energy to get away again afterwards. The binding energy is the free atom's and the empty sheet's, less that of the deepest minimum that counts, which needn't lie on the path. A height is over the sheet's middle plane, as that lies about the atom. The solid metal is hcp Zn.", "empty_sheet": {"cell": "C72", "unstrained_lattice_constant_A": 2.455, "faces_are_alike": true, "widest_straight_channel_radius_to_the_nuclei_A": 1.5, "buckling_A": 1.22, "cell_moment_muB": {"r²SCAN+rVV10": 0.0, "HSE06+rVV10": 0.0, "rev-vdW-DF2": 0.0, "RPBE": 0.0}, "work_function_of_the_upper_face_eV": 4.31, "about": "This is the lowest form that was found from starts near the plain cut. One whose atoms have hopped to other sites could be lower.", "largest_move_as_the_opening_relaxed_A": 0.65}, "free_atom_moment_muB": {"r²SCAN+rVV10": 0.0, "HSE06+rVV10": 0.0, "rev-vdW-DF2": 0.0, "RPBE": 0.0}, "energies": {"barrier_from_above_eV": {"r²SCAN+rVV10": 5.7, "HSE06+rVV10": 6.11, "rev-vdW-DF2": 5.96, "RPBE": 6.26}, "binding_energy_eV": {"r²SCAN+rVV10": 0.18, "HSE06+rVV10": 0.18, "rev-vdW-DF2": 0.17, "RPBE": -0.11}, "top_over_the_free_atom_eV": {"r²SCAN+rVV10": 5.52, "HSE06+rVV10": 5.93, "rev-vdW-DF2": 5.79, "RPBE": 6.37}, "deepest_minimum_over_the_solid_metal_eV": {"r²SCAN+rVV10": 1.5}, "top_over_the_solid_metal_eV": {"r²SCAN+rVV10": 7.2}, "deepest_minimum_over_an_adatom_on_the_perfect_sheet_eV": {"r²SCAN+rVV10": -0.04, "HSE06+rVV10": -0.03, "rev-vdW-DF2": -0.04, "RPBE": 0.01}, "top_over_an_adatom_on_the_perfect_sheet_eV": {"r²SCAN+rVV10": 5.66, "HSE06+rVV10": 6.08, "rev-vdW-DF2": 5.92, "RPBE": 6.27}}, "agreement": {"barrier_from_above": "The 4 functionals span 0.56 eV (10% of r²SCAN+rVV10's value), and agree on the sign.", "binding_energy": "The 4 functionals span 0.29 eV (161% of r²SCAN+rVV10's value), and differ in sign.", "top_over_the_free_atom": "The 4 functionals span 0.85 eV (15% of r²SCAN+rVV10's value), and agree on the sign."}, "rates": {"about": "log₁₀ of the passages a second of an atom at the upper landing, by Arrhenius's law with an assumed, and not calculated, attempt frequency of 10¹³ per second. It leaves out getting away on the far side, and the atom's leaving by easier ways.", "at_100_C": {"r²SCAN+rVV10": -64.0, "HSE06+rVV10": -69.5, "rev-vdW-DF2": -67.5, "RPBE": -71.5, "spread_in_decades": 7.6}, "at_400_C": {"r²SCAN+rVV10": -29.7, "HSE06+rVV10": -32.7, "rev-vdW-DF2": -31.6, "RPBE": -33.9, "spread_in_decades": 4.2}}, "landing_from_above": {"height_A": 3.16, "nearest_neighbours_A": {"C": [3.39, 3.4, 3.61]}, "guest_hirshfeld_moment_muB": 0.0, "guest_bader_charge_e": 0.03, "largest_move_of_a_sheet_atom_A": 0.04, "cell_moment_muB": {"r²SCAN+rVV10": 0.0, "HSE06+rVV10": 0.0, "rev-vdW-DF2": 0.0, "RPBE": 0.0}, "work_function_of_the_upper_face_eV": 4.38}, "top_of_the_path": {"height_A": -1.27, "nearest_neighbours_A": {"C": [1.9, 1.96, 2.17]}, "guest_hirshfeld_moment_muB": 0.0, "guest_bader_charge_e": 0.85, "sheet_bonds_opened": ["C–C from 1.47 to 2.49 Å", "C–C from 1.47 to 2.20 Å"], "largest_move_of_a_sheet_atom_A": 1.15, "cell_moment_muB": {"r²SCAN+rVV10": 0.0, "HSE06+rVV10": 0.0, "rev-vdW-DF2": 0.0, "RPBE": 0.0}, "work_function_of_the_upper_face_eV": 4.37, "energy_of_bending_the_sheet_alone_eV": 7.13}, "path": {"about": "From above to below, in r²SCAN+rVV10, without the finer mesh. Energies count from the landing from above, and the images' include the smearing's entropy.", "steps": [{"minimum_eV": 0.0, "height_A": 3.16, "nearest_neighbours_A": {"C": [3.39, 3.4, 3.61]}}, {"hop": "not climbed, as it looked far lower than the highest"}, {"minimum_eV": 0.04, "height_A": 3.37, "nearest_neighbours_A": {"C": [3.22]}}, {"hop": "climbed", "top_eV": 4.72, "images_height_A": [3.37, 3.34, 3.43, 3.33, 2.55, 1.97, 1.5, 0.96, 0.92], "images_eV": [0.04, 0.04, 0.06, 0.14, 0.78, 3.81, 4.72, 3.7, 3.53], "images_cell_moment_muB": [0, 0, 0, 0, 0, 0, 0, 0, 0]}, {"minimum_eV": 3.53, "height_A": 0.92, "nearest_neighbours_A": {"C": [1.86, 1.86, 1.93, 1.93]}}, {"hop": "climbed", "top_eV": 5.71, "images_height_A": [0.92, 0.86, -0.41, -0.94, -1.27, -1.9, -2.77, -3.32, -3.37], "images_eV": [3.53, 3.73, 5.04, 5.0, 5.71, 1.72, 0.23, 0.04, 0.04], "images_cell_moment_muB": [0, 0, 0, 0, 0, 0, 0, 0, 0]}, {"minimum_eV": 0.04, "height_A": -3.37, "nearest_neighbours_A": {"C": [3.22]}}, {"hop": "not climbed, as it looked far lower than the highest"}, {"minimum_eV": 0.0, "height_A": -3.16, "nearest_neighbours_A": {"C": [3.39, 3.4, 3.61]}}], "crosses_this_far_from_the_axis_A": 0.4}, "structures": {"about": "Cartesian positions in Å, from r²SCAN+rVV10, of the guest and of 24 of the sheet's atoms about its way.", "cell": [[14.728, 0.0, 0.0], [-7.364, 12.755, 0.0], [0.0, 0.0, 14.0]], "empty": ["C -0.31 -0.54 -0.22", "C 0.31 0.54 0.22", "C -1.68 2.41 0.21", "C -0.36 1.84 0.38", "C -1.77 3.87 0.25", "C 0.36 -1.84 -0.38", "C 1.68 -2.41 -0.21", "C 1.77 0.61 0.38", "C 2.93 -0.25 0.21", "C 0.72 2.67 0.61", "C 1.95 1.96 0.61", "C -0.59 4.66 0.37", "C 0.66 4.04 0.56", "C 2.92 -1.69 0.00", "C 4.24 0.40 0.25", "C 3.17 2.60 0.56", "C -4.24 -0.40 -0.25", "C -3.17 -2.60 -0.55", "C -2.93 0.25 -0.21", "C -1.77 -0.61 -0.38", "C -2.92 1.69 0.00", "C -0.66 -4.04 -0.55", "C -1.95 -1.96 -0.61", "C -0.72 -2.67 -0.61"], "landing_from_above": ["Zn -1.59 -2.68 2.67", "C -0.31 -0.54 -0.19", "C 0.31 0.54 0.26", "C -1.69 2.41 0.23", "C -0.36 1.84 0.41", "C -1.77 3.87 0.27", "C 0.36 -1.84 -0.36", "C 1.68 -2.41 -0.19", "C 1.77 0.61 0.41", "C 2.93 -0.25 0.23", "C 0.72 2.67 0.62", "C 1.95 1.96 0.62", "C -0.59 4.67 0.37", "C 0.66 4.04 0.55", "C 2.92 -1.69 0.03", "C 4.24 0.40 0.27", "C 3.17 2.60 0.55", "C -4.24 -0.40 -0.24", "C -3.17 -2.59 -0.57", "C -2.93 0.25 -0.19", "C -1.77 -0.61 -0.36", "C -2.92 1.68 0.03", "C -0.66 -4.04 -0.57", "C -1.95 -1.96 -0.61", "C -0.72 -2.67 -0.61"], "top_of_the_path": ["Zn -0.31 0.50 -0.85", "C 0.11 -0.88 0.77", "C 0.61 0.16 1.26", "C -1.77 2.49 0.31", "C -0.47 1.92 0.49", "C -1.82 3.92 0.29", "C 0.42 -2.00 0.06", "C 1.75 -2.53 0.12", "C 1.92 0.60 0.89", "C 3.01 -0.28 0.57", "C 0.69 2.66 0.61", "C 1.95 1.96 0.64", "C -0.61 4.67 0.31", "C 0.65 4.04 0.43", "C 2.95 -1.74 0.37", "C 4.26 0.40 0.34", "C 3.14 2.59 0.34", "C -4.31 -0.38 -0.24", "C -3.14 -2.54 -0.56", "C -3.04 0.31 -0.26", "C -1.92 -0.48 -0.61", "C -2.99 1.74 0.02", "C -0.64 -3.99 -0.63", "C -1.93 -1.86 -0.65", "C -0.69 -2.60 -0.55"]}, "run_times": ["relaxation with r²SCAN+rVV10 in our DFT code (2 atoms): 4 s on 8 vCPUs (AMD EPYC).", "starting structures, relaxed by the learned potential PET-MAD-S 1.6 (72 atoms): 119 s on 4 vCPUs (AMD EPYC).", "r²SCAN+rVV10 relaxations in our DFT code, with searches for lower electronic states, 13 runs (72 to 73 atoms): 77 to 279 s each on 16 vCPUs (AMD EPYC).", "a search for resting places and paths, by the learned potential PET-MAD-S 1.6 (73 atoms): 2,199 s on 8 vCPUs (Intel Xeon).", "r²SCAN+rVV10 climbing elastic band in our DFT code, with a search for lower electronic states at its top, 2 runs (73 atoms): 481 to 562 s each on 16 vCPUs (AMD EPYC).", "single points in our DFT code, with searches for lower electronic states, by r²SCAN+rVV10, rev-vdW-DF2, RPBE, 5 runs (1 to 73 atoms): 28 to 402 s each on 16 vCPUs (AMD EPYC, Intel Xeon 6975P-C).", "HSE06+rVV10 single point in our DFT code, started from r²SCAN+rVV10's, with searches for lower electronic states, 4 runs (1 to 73 atoms): 15 to 31 s each on one H200.", "single points in our DFT code, with searches for lower electronic states, by r²SCAN+rVV10 (72 atoms): 172 s on 16 vCPUs (AMD EPYC).", "r²SCAN+rVV10 relaxation of the solid metal in our DFT code (2 atoms): 16 s on 8 vCPUs (AMD EPYC)."]}